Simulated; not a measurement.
{"formula": "MgSe", "space_group": "P4_2/mnm", "property": "Bader charges", "method": {"name": "r²SCAN+rVV10, with Bader's analysis of the density", "program": "our DFT code", "known_error": "In our tests on over 100 crystals, our DFT code's and VASP's mean charges of an element differed by 0.01 e in the median, and by about 0.3 e at most, in perchlorates, where our DFT code's match a calculation with all the electrons."}, "notes": ["A Bader charge is not an oxidation state: in a salt it's usually smaller, and in an alloy it also counts how the atoms share the space.", "Our own script averages the atoms' charges, and gives any maximum of the density on a bond between two like atoms of a non-metal or metalloid to those atoms.", "The remaining notes are on the crystal's structure and ground state.", "The gap in r²SCAN+rVV10 is typically 20 to 30% too narrow, by our tests."], "values": {"mean_charges_e": {"Mg": 1.65, "Se": -1.65}, "mean_basin_volumes_Å3": {"Mg": 6.8, "Se": 47.4}}, "structure": {"cell": {"a": 7.126, "c": 4.271}, "sites": [["Mg", "4f", 0.172, 0.172, 0], ["Se", "4g", 0.1904, 0.8096, 0]], "relaxed_in": "r²SCAN+rVV10", "starting_structure": "a calculated one from the Alexandria database"}, "ground_state": {"method": "r²SCAN+rVV10", "program": "our DFT code", "energy_above_hull_meV_per_atom": 53, "magnetic_order": "none"}, "notes_on_the_results": {"notes": ["The remaining notes are on the crystal's structure and ground state.", "The crystal lies 53 meV per atom above another structure of this formula, a measured one (COD 9008673) in space group Fm-3m."]}, "run_times": {"this_property": ["Our DFT code, r²SCAN+rVV10 single point with Bader charges (8 atoms, 180 k-points): 15 s on 4 vCPUs (AMD EPYC)."]}}